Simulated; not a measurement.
{"formula": "PrHo3S6", "space_group": "P2_1/m", "property": "point defect", "of": {"defect": "Mg on Pr's site"}, "method": {"name": "HSE06 supercell at one k-point, with the atoms held where r²SCAN left them after a search in PBEsol, and corrected for its size", "program": "VASP 6.6.1, with our DFT code for the band gap and the permittivities, and pydefect 0.10.1 for the correction"}, "notes": ["Charges from +1 to −1 were calculated, in a supercell of 60 atoms whose images lie 11.0 Å apart. There, at one mean-value k-point, away from Γ, VASP relaxed ten defect structures with PBEsol, and then, with r²SCAN, the best at each charge that the defect held. A relaxation stops, often at its first step in the second functional, once it is predicted to gain under 4 meV more in the first or 8 meV in the second, and that gain is counted. One that runs out of steps may have up to 50 meV left. The size correction (after Kumagai and Oba) uses a static permittivity of 14.3 to 17.0 by axis.", "VASP then ran HSE06 on three of the defect's structures and on the perfect cell, with the atoms held. Those are the states that were stable in r²SCAN or might become so, and the hybrid hasn't tested any other charge. The valence-band top is the perfect cell's highest level, moved by r²SCAN's step from its k-point to the true top, and the gap of 1.8 eV is HSE06's by our DFT code. The 4f electrons of Pr and Ho are held in the core, so any band edge, level or trapping that they would bring is left out.", "This Mg has no valence electron left to give once the defect's charge is −1, so at +1 the further holes are on the host's atoms. Only the nearest neighbours are listed, so longer bonds may be left out.", "The remaining notes are on the crystal's structure and ground state.", "Pr and Ho are calculated as trivalent, with their 4f electrons held in the core, so those moments and levels are left out. Their PAW files are pslibrary's, regenerated with an added f projector that was set by agreement with VASP.", "The gap in r²SCAN is typically 20 to 30% too narrow, by our tests."], "values": {"host_band_gap_eV": 1.79, "stable_charges": [1, -1], "transition_levels": [{"charges": "+1/-1", "above_valence_band_eV": 0.56, "below_conduction_band_eV": 1.23}]}, "structure": {"cell": {"a": 11.043, "b": 3.979, "c": 11.321, "beta": 108.8}, "sites": [["Pr", "2e", 0.0497, 0.25, 0.1954], ["Ho", "2e", 0.1615, 0.25, 0.5871], ["Ho", "2e", 0.4421, 0.25, 0.3328], ["Ho", "2e", 0.6797, 0.25, 0.0019], ["S", "2e", 0.1195, 0.25, 0.9635], ["S", "2e", 0.3943, 0.25, 0.558], ["S", "2e", 0.4778, 0.25, 0.1115], ["S", "2e", 0.7332, 0.25, 0.7715], ["S", "2e", 0.8024, 0.25, 0.2514], ["S", "2e", 0.918, 0.25, 0.5928]], "relaxed_in": "r²SCAN", "starting_structure": "a calculated one from the Materials Project"}, "ground_state": {"method": "r²SCAN", "program": "our DFT code", "energy_above_hull_meV_per_atom": 0, "magnetic_order_without_4f_moments": "none"}, "notes_on_the_results": {"notes": ["As the Fermi level rises through the gap, the defect's charge goes from +1 to −1. (+1/−1) lies 0.56 eV above the valence-band top and 1.23 eV below the conduction-band bottom. It takes more than one electron at once (negative U), and there the charge 0 lies 0.41 eV higher.", "Counting from the valence-band top, the study from r²SCAN's energies, in the same gap, has (+1/−1) at 0.47 eV.", "At a charge of −1, it has 4 S at 2.51 to 2.83 Å, where Pr had 8 S at 2.92 to 3.05 Å (of which 4 S are now 3.40 to 3.61 Å away), and lies 0.7 Å off the site. At a charge of +1, it has 5 S at 2.47 to 3.12 Å, where Pr had 8 S at 2.92 to 3.05 Å (of which 3 S are now 3.29 to 3.99 Å away), and lies 0.8 Å off the site, and one S atom has moved 1.2 Å towards the defect's site, and two S have formed a bond of 2.11 Å."], "on_the_method": {"known_error": "Only two deep acceptors' levels were checked, which were 0.06 and 0.13 eV deeper than measured."}}, "run_times": {"this_property": ["Our DFT code, r²SCAN single point (20 atoms, 20 k-points): 22 s on 4 vCPUs (Intel Xeon).", "Our DFT code, HSE06 single point (20 atoms, 36 k-points): 8.8 min on 32 vCPUs (Intel Xeon).", "Our DFT code, r²SCAN single point with band energies (20 atoms, 48 k-points, bands at 4 k-points): 11 s on 16 vCPUs (Intel Xeon).", "Our DFT code, r²SCAN DFPT Γ-point phonons, permittivity and Born charges with their ground state (20 atoms, 48 k-points, 336-point k-mesh for the field's response in a reduced basis): 14 min on 16 vCPUs (AMD EPYC).", "pydefect, finite-size charge corrections, 20 runs: 2 to 3 s each on 4 vCPUs, summing to 47 s.", "Its runs, timed or not, include those on the perfect crystal, and the semilocal search for the defect's structures."]}}